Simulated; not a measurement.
{"formula": "K2Ca6Si4O15", "space_group": "P2/c", "property": "point defect", "of": {"defect": "Co on Ca's site", "site": ["Ca", "4g", 0.4898, 0.2342, 0.4194]}, "method": {"name": "r²SCAN supercell at one k-point, searched from several starting structures in PBEsol, corrected for its size, and set against HSE06's band edges", "program": "VASP 6.6.1, with our DFT code for the band edges and the permittivity, and pydefect 0.10.1 for the correction", "known_error": "Twenty-nine levels of Ti to Cu, nearly all in tetrahedral semiconductors, were 0.2 eV from measured ones on average, but both in gaps of over 3.5 eV were 0.8 too high; formation energies were 0.5 eV off for Schottky and Frenkel pairs, nearly all in halides, and a like calculation of neutral oxygen vacancies was 0.8 eV off."}, "notes": ["Charges from +3 to −3 were calculated, in a supercell of 108 atoms whose images lie 9.2 Å apart. There, at one mean-value k-point, away from Γ, VASP relaxed 46 defect structures with PBEsol, and then, with r²SCAN, the best at each charge that the defect held. A relaxation stops, often at its first step in the second functional, once it is predicted to gain under 4 meV more in the first or 8 meV in the second, and that gain is counted. One that runs out of steps may have up to 50 meV left. The size correction (after Kumagai and Oba) uses a static permittivity of 8.8 to 10.5 by axis. Of two sites it is on the one that is lowest at a charge of +1, by 0.93 eV in PBEsol. Its other charges were started only there, and on another site its levels may differ. Of the four sites that Ca has, only three were calculated.", "Only the nearest neighbours are listed, so longer bonds may be left out.", "The remaining notes are on the crystal's structure and ground state.", "The gap in r²SCAN is typically 20 to 30% too narrow, by our tests."], "caution": "Some of these results are doubtful; see the notes after them.", "structure": {"cell": {"a": 7.381, "b": 5.544, "c": 17.156, "beta": 90.33}, "sites": [["K", "4g", 0.0265, 0.2474, 0.417], ["Ca", "2e", 0, 0.7034, 0.25], ["Ca", "2f", 0.5, 0.6505, 0.25], ["Ca", "4g", 0.2455, 0.261, 0.5909], ["Ca", "4g", 0.4898, 0.2342, 0.4194], ["Si", "4g", 0.2241, 0.2114, 0.2369], ["Si", "4g", 0.2673, 0.2492, 0.9341], ["O", "2e", 0, 0.2574, 0.25], ["O", "4g", 0.0726, 0.252, 0.8876], ["O", "4g", 0.2464, 0.072, 0.7156], ["O", "4g", 0.2751, 0.0256, 0.9979], ["O", "4g", 0.2732, 0.3903, 0.1646], ["O", "4g", 0.2935, 0.4937, 0.9867], ["O", "4g", 0.3224, 0.3141, 0.3129], ["O", "4g", 0.4473, 0.2075, 0.8806]], "relaxed_in": "r²SCAN", "starting_structure": "a calculated one from the Open Quantum Materials Database"}, "values": {"stable_charges": null, "transition_levels": null, "formation_energy_with_fermi_level_at_valence_band_top_eV": null, "formation_energy_with_fermi_level_in_mid_gap_eV": null}, "ground_state": {"method": "r²SCAN", "program": "our DFT code", "energy_above_hull_meV_per_atom": 0, "magnetic_order": "none"}, "notes_on_the_results": {"notes": ["The band edges are HSE06's, by our DFT code, 6.7 eV apart. Aligned by the mean electrostatic potential, HSE06's valence-band top lies 0.80 eV below r²SCAN's, and its conduction-band bottom 0.21 eV above r²SCAN's, whose gap is 5.65 eV with the supercell's settings. Unless it is said below, a deep level stays put while those edges move, so its depth changes by that edge's shift.", "The defect's levels aren't settled, since at a charge of +3 and −3 a run didn't finish or didn't settle.", "The study goes on without counting those runs of the defect, so none of the numbers below is settled. That leaves no calculated state at a charge of +3, though one there may be stable. It may lie far lower, so any formation energy below may be far too high, and any charge beyond those that were calculated is a guess. As the Fermi level rises through the gap, the defect's charge goes from +2 to +1, then 0, then −1, then −2. (+2/+1) lies 0.47 eV above the valence-band top and 6.19 eV below the conduction-band bottom. (+1/0) lies 1.66 eV above the valence-band top and 4.99 eV below the conduction-band bottom. (0/−1) lies 4.48 eV above the valence-band top and 2.17 eV below the conduction-band bottom. (−1/−2) lies 6.45 eV above the valence-band top and 0.21 eV below the conduction-band bottom.", "At a charge of +1, with four unpaired electrons and 78% of the atoms' spin on one Co, it has 5 O at 1.85 to 2.21 Å, where Ca had 7 O at 2.24 to 2.68 Å (of which 2 O are now 2.80 to 3.22 Å away), and lies 0.5 Å off the site. At a charge of 0, with three unpaired electrons and 92% of the atoms' spin on one Co, it has 5 O at 1.99 to 2.27 Å, where Ca had 7 O at 2.24 to 2.68 Å (of which 2 O are now 3.06 to 3.18 Å away), and lies 0.4 Å off the site. At a charge of +2, with five unpaired electrons and 66% of the atoms' spin on one Co, it has 6 O at 1.85 to 2.59 Å, where Ca had 7 O at 2.24 to 2.68 Å (of which 1 O is now 3.15 Å away), and lies 0.3 Å off the site, and 2 O atoms have moved 0.6 to 0.7 Å towards the defect's site. At a charge of −1, with two unpaired electrons and 95% of the atoms' spin on one Co, it has 4 O at 1.95 to 2.35 Å, where Ca had 7 O at 2.24 to 2.68 Å (of which 3 O are now 3.17 to 3.53 Å away), and lies 0.8 Å off the site. At a charge of −2, with one unpaired electron and 90% of the atoms' spin on one Co, it has 2 O at 1.83 to 1.88 Å, where Ca had 7 O at 2.24 to 2.68 Å (of which 5 O are now 3.28 to 3.88 Å away), and lies 1.4 Å off the site.", "Formation energy, not settled: 1.30 eV with the Fermi level in mid-gap (−0.84 eV at the valence-band top and −1.09 eV at the conduction-band bottom), under the conditions of growth that favour the defect most, with chemical potentials, counted from the elements at 0 K, of 0.00 eV for Co and −4.37 eV for Ca, in equilibrium with elemental Co, solid Ca₂SiO₄ from the Materials Project, solid Co₃O₄ from the Materials Project and solid K₂Ca₃Si₃O₁₀ from the Materials Project. Where the energy is below zero, the defect would form until it had moved the Fermi level.", "At a charge of −1 the defect can capture a hole from the valence-band top, which frees 4.48 eV. Its luminescence isn't settled, since its levels aren't, so these numbers are only for information. The atoms then move, by 5.1 amu^½ Å in mass-weighted distance, and give 1.30 eV to phonons, so the emission peaks at 3.19 eV. Of that relaxation, 0.35 eV is the correction for the cell's size, mostly for the ions' polarisation beyond it. The motion and its forces are only those within the cell. By the forces that set off that motion, the phonons' mean energy is 60 meV, and so the Huang–Rhys factor is 21. That makes the band 0.66 eV wide at half its height in the cold, and 0.73 eV at 300 K. The two states' parabolas cross 2.0 eV up, which is the classical barrier to capture without light. Any error in HSE06's gap passes into these energies.", "At a charge of −3 at least one starting structure didn't settle, or rearranged the whole cell, and is left out. It didn't settle on every site, so a lower one may have been missed. Where Co has a partly filled d or f shell, its levels are less sure, since r²SCAN misplaces such a shell. The spin isn't settled, since with one unpaired electron the charge of +2 lies only about 0.02 eV higher than with five. That near the conduction-band bottom, and at so high a charge, (−1/−2) may not lie in the gap at all, given the error of the correction for the cell's size.", "These further numbers aren't settled. A state at a charge of +3 isn't counted, since the run of another spin didn't settle. If it is counted, then by r²SCAN's own states, at +3, +2, +1, 0, −1, −2 and −3, (+3/+2) lies 0.44 eV above the valence-band top."]}, "run_times": {"this_property": ["Our DFT code, r²SCAN single point (54 atoms, 12 k-points): 25 s on 4 vCPUs (AMD EPYC).", "Our DFT code, HSE06 single point with band energies (54 atoms, 8 k-points, bands at 3 k-points): 7.2 min on 16 vCPUs (AMD EPYC).", "Our DFT code, r²SCAN single point with band energies (54 atoms, 24 k-points, bands at 4 k-points): 17 s on 16 vCPUs (AMD EPYC).", "Our DFT code, r²SCAN DFPT Γ-point phonons, permittivity and Born charges with their ground state (54 atoms, 12 k-points, further k-points of its own for the field's response): 3.1 min on 16 vCPUs (AMD EPYC).", "pydefect, finite-size charge corrections, 47 runs: 2 to 5 s each on 4 vCPUs, summing to 2.3 min.", "Its runs, timed or not, include those on the perfect crystal, and any on an element, but not those behind its hull of competing phases."]}}